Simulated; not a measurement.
{"formula": "PdBe4Al", "space_group": "F-43m", "property": "plasma frequency and Fermi velocity", "method": {"name": "r²SCAN", "program": "The DFT code and BoltzTraP2 26.3.1", "known_error": "In our tests on 28 metals, its plasma frequencies missed the measured ones by 13% in the median and were mostly too high, most of all in the magnets Fe and FeSn, at 1.7 and 2.6 times the measured."}, "notes": ["BoltzTraP2 interpolated the bands from 120 irreducible k-points. The sums over the Fermi surface are at 300 K, without spin–orbit coupling. The plasma frequency is Drude's, unscreened. All electrons are taken to have one mean free path λ, which isn't calculated. Correlations that make electrons heavier are left out."], "values": {"plasma_frequency_eV": 5.47, "rms_fermi_velocity_1e5_m_per_s": 8.03, "resistivity_times_mean_free_path_1e-16_ohm_m2": 13.5}, "structure": {"cell": {"a": 6.188}, "sites": [["Pd", "4a", 0, 0, 0], ["Be", "16e", 0.6256, 0.6256, 0.6256], ["Al", "4c", 0.25, 0.25, 0.25]], "relaxed_in": "r²SCAN", "starting_structure": "a calculated one from the Open Quantum Materials Database"}, "ground_state": {"method": "r²SCAN", "program": "dft", "energy_above_hull_meV_per_atom": 0, "magnetic_order": "none"}, "notes_on_the_results": {"notes": ["On their own k-mesh, these sums have 0.18 states per eV and atom at the Fermi level."]}, "run_times": {"this_property": ["r²SCAN single point with band energies, 3 runs (6 atoms, 9×9×9 k-mesh): from 4 s (bands at 56 k-points) to 5 s (bands at 320 k-points) on 4 vCPUs (AMD EPYC), summing to 14 s.", "BoltzTraP2, band interpolation and Boltzmann transport, 2 runs (6 atoms, 1 band): 4 s (56 irreducible k-points) and 4 s (120 irreducible k-points) on 4 vCPUs (AMD EPYC).", "Together these used 88 vCPU-seconds."]}}